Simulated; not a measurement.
{"formula": "SbPOF8", "space_group": "P2_1/c", "property": "electric field gradients and quadrupole couplings", "method": {"name": "r²SCAN+rVV10", "program": "dft", "known_error": "In our tests on 74 crystals, 83 quadrupole couplings of various elements lay typically 10% from the measured ones, and within 25% four times in five, though small ones can be far off."}, "notes": ["The gradients are for atoms at rest. Vzz is the tensor's principal value of largest size. A coupling is the size of eQVzz/h, for the isotope's tabulated quadrupole moment Q (Stone, IAEA, INDC(NDS)-0833, 2021). A site's number counts its element's sites in the structure's order.", "Spin–orbit coupling is left out, which can move the gradients at and beside Sb. In our tests it moved some heavy elements' by next to nothing, and Bi's in Bi₂Se₃ by over half.", "The remaining notes are on the crystal's structure and ground state.", "In a crystal of molecules, the gap in r²SCAN+rVV10 was typically 35 to 45% narrower than by G₀W₀ in our tests."], "caution": "The crystal's structure or ground state is in some doubt; see the notes after the results.", "values": {"sites": {"Sb": {"Vzz_1e21_V_per_m2": 12.1, "asymmetry": 0.24, "Vzz_axis": "along its bonds to F and O", "isotope": "121Sb", "quadrupole_coupling_size_MHz": 158, "highest_NQR_line_MHz": 47.0}, "P": {"Vzz_1e21_V_per_m2": -4.79, "asymmetry": 0.04}, "O": {"Vzz_1e21_V_per_m2": 12.5, "asymmetry": 0.05, "isotope": "17O", "quadrupole_coupling_size_MHz": 7.75, "highest_NQR_line_MHz": 2.32}, "F1": {"Vzz_1e21_V_per_m2": 16.5, "asymmetry": 0.03}, "F2": {"Vzz_1e21_V_per_m2": 16.7, "asymmetry": 0.06}, "F3": {"Vzz_1e21_V_per_m2": 16.2, "asymmetry": 0.03}, "F4": {"Vzz_1e21_V_per_m2": 17.2, "asymmetry": 0.06}, "F5": {"Vzz_1e21_V_per_m2": 16.7, "asymmetry": 0.06}, "F6": {"Vzz_1e21_V_per_m2": 18.2, "asymmetry": 0.05}, "F7": {"Vzz_1e21_V_per_m2": 18.1, "asymmetry": 0.04}, "F8": {"Vzz_1e21_V_per_m2": 18.1, "asymmetry": 0.04}}}, "structure": {"cell": {"a": 5.049, "b": 16.835, "c": 7.328, "beta": 96.53}, "sites": [["Sb", "4e", 0.0141, 0.114, 0.2844], ["P", "4e", 0.3998, 0.6328, 0.627], ["O", "4e", 0.1835, 0.6317, 0.4757], ["F", "4e", 0.1109, 0.7158, 0.1617], ["F", "4e", 0.1224, 0.0152, 0.1984], ["F", "4e", 0.1983, 0.1043, 0.5199], ["F", "4e", 0.295, 0.5662, 0.1501], ["F", "4e", 0.3021, 0.161, 0.1836], ["F", "4e", 0.2947, 0.632, 0.8105], ["F", "4e", 0.4108, 0.0639, 0.8739], ["F", "4e", 0.4241, 0.205, 0.8654]], "relaxed_in": "r²SCAN+rVV10", "starting_structure": "a measured one from the Crystallography Open Database"}, "ground_state": {"method": "r²SCAN+rVV10", "program": "dft", "energy_above_hull_meV_per_atom": 0, "magnetic_order": "none"}, "notes_on_the_results": {"notes": ["By Löwdin's projections, Sb's p orbital along the axis of Vzz holds 0.50 electrons, and the two across it 0.48 each on average. These counts move charge from anions to cations, so they compare only between sites with like neighbours, and to about 0.03 electron. In our tests an imbalance of under 0.2 electron followed the gradient poorly.", "The remaining notes are on the crystal's structure and ground state.", "The crystal's relaxation moved far from the starting structure.", "Its volume ends 10% smaller and its cell's a ends 8% shorter than in the measured structure from which it began. The calculation leaves out thermal and zero-point expansion.", "Learned potentials relaxed some other structures of this formula and put them higher, and DFT didn't calculate them, so one may still be lower."]}, "run_times": {"this_property": ["r²SCAN+rVV10 single point with electric field gradients (44 atoms, 72 k-points): 13 s on 16 vCPUs (AMD EPYC).", "r²SCAN+rVV10 single point (44 atoms, 72 k-points): 21 s on 16 vCPUs (AMD EPYC).", "Together these used 9.1 vCPU-minutes."]}}